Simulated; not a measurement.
{"formula": "Sc5In2Bi2", "space_group": "Cmce", "property": "Bader charges", "method": {"name": "r²SCAN+rVV10, with Bader's analysis of the density", "program": "our DFT code", "known_error": "In our tests on over 100 crystals, our DFT code's and VASP's mean charges of an element differed by 0.01 e in the median, and by about 0.3 e at most, in perchlorates, where our DFT code's match a calculation with all the electrons."}, "notes": ["A Bader charge is not an oxidation state: in a salt it's usually smaller, and in an alloy it also counts how the atoms share the space.", "Our own script averages the atoms' charges, and gives any maximum of the density on a bond between two like atoms of a non-metal or metalloid to those atoms.", "Electrons between the atoms, as in an electride, count as an atom's unless the density has a maximum there.", "The values leave out spin–orbit coupling."], "caution": "The crystal's structure or ground state is in some doubt; see the notes after the results.", "values": {"mean_charges_e": {"Sc": 1.46, "In": -1.92, "Bi": -1.73}, "mean_basin_volumes_Å3": {"Sc": 13.4, "In": 35.2, "Bi": 42.0}}, "structure": {"cell": {"a": 14.816, "b": 7.724, "c": 7.727}, "sites": [["Sc", "4a", 0, 0, 0], ["Sc", "16g", 0.1316, 0.1667, 0.3341], ["In", "8f", 0, 0.1334, 0.6325], ["Bi", "8d", 0.2055, 0, 0]], "relaxed_in": "r²SCAN+rVV10", "starting_structure": "a calculated one from the Alexandria database"}, "ground_state": {"method": "r²SCAN+rVV10", "program": "our DFT code", "energy_above_hull_meV_per_atom": 0, "magnetic_order": "ferromagnetic", "kind_of_order_is_decided_in_this_method": false}, "notes_on_the_results": {"notes": ["The remaining notes are on the crystal's structure and ground state.", "The magnetic order is undecided, since the lowest states are too close to rank with confidence. DFT often gives a metal weak moments that the real one lacks, so this one's may not be real."]}, "run_times": {"this_property": ["Our DFT code, r²SCAN+rVV10 single point with Bader charges (18 atoms, 200 k-points, spin-polarised): 98 s on 16 vCPUs (AMD EPYC)."]}}